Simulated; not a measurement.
{"formula": "BaAuSb2", "space_group": "Cmcm", "property": "Mössbauer parameters", "of": {"nucleus": "197Au"}, "method": {"name": "r²SCAN+rVV10", "program": "dft", "known_error": "Those of linear gold(I) were 11 to 38% too small, and those of square-planar gold(III) up to 1.9 mm/s off, most of all where the measured one is near zero."}, "notes": ["Spin–orbit coupling is left out, which can move the gradients at and beside Au and Sb. In our tests it moved some heavy elements' by next to nothing, and Bi's in Bi₂Se₃ by over half."], "structure": {"cell": {"a": 4.93, "b": 18.58, "c": 5.197}, "sites": [["Ba", "4c", 0, 0.1059, 0.25], ["Au", "4c", 0, 0.3168, 0.25], ["Sb", "4c", 0, 0.4646, 0.25], ["Sb", "4c", 0, 0.7477, 0.25]], "relaxed_in": "r²SCAN+rVV10", "starting_structure": "a calculated one from the Alexandria database"}, "values": {"sites": {"Au": {"isomer_shift_mm_per_s": null, "quadrupole_splitting_mm_per_s": 0.69, "Vzz_1e21_V_per_m2": 6.5, "asymmetry": 0.17, "Vzz_axis": "along c"}}}, "ground_state": {"method": "r²SCAN+rVV10", "program": "dft", "energy_above_hull_meV_per_atom": 54, "magnetic_order": "none"}, "notes_on_the_results": {"notes": ["The parameters are for atoms at rest. Velocities are for the γ ray of 77.3 keV. The splitting has the sign of eQVzz, for the ground level's tabulated quadrupole moment Q of +547 mb (Stone, IAEA, INDC(NDS)-0833, 2021).", "At Au the isomer shift comes out as +1.73 mm/s.", "By Löwdin's projections in the DFT code, Au's d orbitals hold 9.64 electrons, and dxy + dx²−y² − (dxz + dyz)/2 − dz² is +0.01, with z along the axis of Vzz. These counts move charge from anions to cations, so they compare only between sites with like neighbours, and to about 0.03 electron. A positive imbalance makes Vzz more positive, but uneven p orbitals, which aren't counted, often outweigh it.", "The isomer shift is against a source in Pt, from the density at the nucleus by a straight line that is fitted to the measured shifts of 12 sites. It misses those by nearly a fifth of their range, so the shift isn't given as a value."]}, "run_times": {"this_property": ["r²SCAN+rVV10 single point with electric field gradients (8 atoms, 1,728 k-points): 84 s on 4 vCPUs (Intel Xeon).", "r²SCAN+rVV10 single point with electric field gradients on a coarser k-mesh as a check (8 atoms, 900 k-points): 2.2 min on 4 vCPUs (Intel Xeon).", "r²SCAN+rVV10 single point (8 atoms, 400 k-points): 14 s on 16 vCPUs (AMD EPYC).", "Together these used 18 vCPU-minutes."]}}